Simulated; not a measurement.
{"formula": "Ca(ClO2)2", "space_group": "Ccce", "property": "spin–orbit splittings at the band edges", "method": {"name": "r²SCAN with spin–orbit coupling", "program": "dft", "known_error": "In our tests on 11 semiconductors with no atom heavier than tellurium, r²SCAN's split-off energies were typically 5% under the measured ones (in Carrier and Wei, arXiv:cond-mat/0403409), while its gaps are usually too narrow, and its spin splittings have had only one test against measurement (Sakano et al., arXiv:1205.3005)."}, "notes": ["The bands, and so the gap, were made self-consistent with spin–orbit coupling, with no atom moved.", "The crystal has an inversion, which with time reversal keeps every level twofold, so no band's spins are split.", "Coordinates of k are in the reciprocal axes of the conventional cell.", "The remaining notes are on the crystal's structure and ground state.", "The gap in r²SCAN+rVV10 is typically 20 to 30% too narrow, by our tests."], "values": {"r²SCAN_gap_without_the_coupling_eV": 2.88, "r²SCAN_gap_with_the_coupling_eV": 2.88, "valence_top_at": "near k = (0, 0, 0.25)", "conduction_bottom_at": "zone-boundary point k = (0, 1, 0)", "valence_spin_splitting_meV": 0, "valence_spin_splitting_coefficient_α_eV_Å": 0, "conduction_spin_splitting_meV": 0, "conduction_spin_splitting_coefficient_α_eV_Å": 0}, "structure": {"origin_choice": 2, "cell": {"a": 5.709, "b": 12.113, "c": 5.67}, "sites": [["Ca", "4a", 0, 0.25, 0.25], ["Cl", "8f", 0, 0.5758, 0.25], ["O", "16i", 0.1619, 0.1498, 0.5909]], "relaxed_in": "r²SCAN+rVV10", "starting_structure": "a measured one from the Crystallography Open Database"}, "ground_state": {"method": "r²SCAN+rVV10", "program": "dft", "energy_above_hull_meV_per_atom": 232, "magnetic_order": "none"}, "notes_on_the_results": {"notes": ["Without the coupling, neither edge is a threefold level that lies clear of the other bands, so no split-off energy is given.", "The remaining notes are on the crystal's structure and ground state.", "Its volume ends 6% smaller than in the measured structure from which it began. The calculation leaves out thermal and zero-point expansion."]}, "run_times": {"this_property": ["r²SCAN single point, 2 runs (14 atoms): 9 s (48 k-points) and 11 s (200 k-points) on 4 vCPUs (AMD EPYC).", "r²SCAN single point with band energies, 2 runs (14 atoms, 48 k-points): 8 s (bands at 15 k-points) and 18 s (bands at 59 k-points) on 4 vCPUs (AMD EPYC).", "r²SCAN+SOC single point with band energies (14 atoms, 48 k-points, with a search for the band edges over many further k-points): 14 s on 16 vCPUs (AMD EPYC).", "Together these used 6.8 vCPU-minutes."]}}